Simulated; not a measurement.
{"formula": "ZrAg3", "space_group": "Pmmn", "property": "orbital make-up of the electronic states", "method": {"name": "r²SCAN, with Löwdin's projections of the states", "program": "our DFT code", "known_error": "In our tests on 61 crystals, our DFT code and VASP agreed within 0.05 eV on a centre and 1 point on a share nine times in ten, but another choice of orbitals often changes a share by 10 to 60% of itself, and typically moves a centre by 0.1 eV, or by 0.3 for an early metal's d and 0.7 for a metal's p."}, "notes": ["Our DFT code projects the states on free atoms' orbitals, made orthogonal by Löwdin's method, and our own script averages over energy, so counts and shares are approximate.", "A shell's centre is the mean energy of the middle 80% of its filled states, over all its element's atoms, and its marks are the means around their 10% and 90% points. Its count includes its share of the bonds, so a formally empty shell has one too.", "Energies are from the Fermi level, and states are counted down to −12 eV, or −17 for Zr 4d. A shell may have gaps between its marks, so its centre is a mean and needn't be a level. Weight in a distant band can pull a mark far out, and the centre too.", "Densities of states are of both spins, and are converged to about 5%, except beside narrow peaks and in dips. Those at the Fermi level are averaged over about 0.1 eV, so beside a steep edge they take in its tail.", "The rest of the states lies in shells that aren't named, such as most elements' outer s, or in no orbital, as between the atoms. Most metals' empty p shells aren't projected on, so their neighbours' counts and shares take in part of that weight."], "values": {"filled_shells": {"Zr 4d": {"electrons_per_atom": 3.2, "centre_eV": -2.15, "lower_mark_eV": -6.0, "upper_mark_eV": -0.2}, "Ag 4d": {"electrons_per_atom": 9.7, "centre_eV": -5.22, "lower_mark_eV": -6.3, "upper_mark_eV": -4.0}}, "states_at_the_fermi_level_per_eV_per_atom": 0.65, "mean_states_per_eV_per_atom_in_ranges_from_the_fermi_level": {"−1.5 to 0 eV": 0.49, "−0.3 to 0 eV": 0.59, "0 to 0.3 eV": 0.54, "0 to 1.5 eV": 0.62}, "shares_at_the_fermi_level_percent": {"Zr 4d": 68, "Ag 4d": 8, "the rest": 24}, "states_at_the_fermi_level_per_eV_per_atom_of_its_element": {"Zr 4d": 1.76, "Ag 4d": 0.073}}, "structure": {"origin_choice": 2, "cell": {"a": 4.844, "b": 6.093, "c": 4.951}, "sites": [["Zr", "2a", 0.25, 0.25, 0.1603], ["Ag", "2b", 0.25, 0.75, 0.1743], ["Ag", "4e", 0.25, 0.5037, 0.6662]], "relaxed_in": "r²SCAN", "starting_structure": "a calculated one from the Open Quantum Materials Database"}, "ground_state": {"method": "r²SCAN", "program": "our DFT code", "energy_above_hull_meV_per_atom": 36, "magnetic_order": "none"}, "notes_on_the_results": {"notes": ["Within 1.5 eV of the Fermi level the density of states, per eV and atom and averaged over about 0.1 eV, is highest (1.37) at the upper end of that range. Within 1.5 eV of the Fermi level it is lowest (0.34) at +0.65 eV."]}, "run_times": {"this_property": ["Our DFT code, r²SCAN single point with density of states (8 atoms, 336 k-points, 2,002-point k-mesh for the density of states): 22 s on 16 vCPUs (AMD EPYC)."]}}